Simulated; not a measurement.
{"molecule": "MnOF", "what": "How fluorooxomanganese ionises, takes up an electron and breaks into ions, in the gas", "formula": "FMnO", "about": "Each species is calculated as one molecule in vacuum, in its lowest form found. Molecules are chosen to fill series, and some have never been made.", "series": ["The ions of MOF, in the gas", "The ions of Mn(O)X, in the gas", "The ions of MnOₙF, in the gas", "The ions of MnOFₙ, in the gas", "Ions by the loss of O from MOF, in the gas", "Ions by the loss of O from Mn(O)X, in the gas", "Ions by the loss of O from MnOₙF, in the gas", "Ions by the loss of O from MnOFₙ, in the gas", "Ions by the loss of F from MOF, in the gas", "Ions by the loss of X from Mn(O)X, in the gas", "Ions by the loss of F from MnOₙF, in the gas"], "method": {"program": "PySCF 2.15.1, with density fitting. Our own code converges most of its orbitals, by direct minimisation, moves the atoms, and does some of its sums in a faster order.", "structures": "Relaxed in ωB97X-D3(BJ) and def2-TZVP (def2-SVP on C and H past 12 atoms), with core potentials beyond Kr, and with diffuse s and p functions for an anion. Differences of its forces gave the harmonic vibrations. Hirshfeld's charges and spins rest on spherical, spin-restricted Hartree–Fock atoms in their ground configurations, with fractional fillings.", "search": "A neutral's shapes, conformers and spins were searched with the learned potential OrbMol-v2, and then with DFT. Each ion was relaxed in its likely spins, first in def2-SVP, from the neutral's structure, from forms that the potential proposed and, with up to 8 atoms, from stretched and bent ones. It's the lowest form that any start reached, even if its bonds changed. Other isomers weren't searched for, and may lie lower.", "energies": "Differences of single points on those structures, with all electrons and scalar relativity (X2C), in x2c-TZVPPall with diffuse s, p and d functions (on H, x2c-TZVPall with a diffuse s). Each electronic state is the lowest found in ωB97X-D3(BJ), and the other methods start from it. Open shells are unrestricted, and so is a singlet where that was found to lower it. The main method is ωB97M-V, whose VV10 term is added after convergence, and B2GP-PLYP is a double hybrid. Each species has the spin that is lowest in ωB97M-V, unless all three other functionals put another lower. PBE0, and r²SCAN more so, tend to spread a hole or an extra electron too widely, which makes such ions too stable. An anion counts only if it holds its electron, in ωB97M-V and at its own structure, since the energy of one that doesn't depends on the basis.", "CCSD(T)": "On BHandHLYP's determinant of the same state, in x2c-QZVPPall with diffuse s to f functions (on H, x2c-TZVPPall with diffuse s and p). The empty orbitals are cut to the natural ones with fillings over about 10⁻⁴, and MP2 adds the rest. The valence is correlated, with the outer core of groups 1 to 12 and the filled d shell of groups 13 and 14. It isn't extrapolated to a complete basis.", "shared_terms": "Every method's value includes the same spin–orbit shift, from two-component X2C with Boettger's screening, in a split-valence basis, with 30% exact and 70% non-collinear Slater exchange, whose spin part is scaled where a transition metal's spin would otherwise change. In tests that scaling itself lowered a state by up to 0.14 eV (2% of an ionisation energy), and which states had it isn't recorded. The shift can also miss much of a degenerate level's lowering, which matters most in small radicals of heavy metals. Adiabatic values and thresholds are for 0 K, with the same unscaled zero-point energies. Vertical ones have none. An affinity is positive where the anion lies below the neutral.", "neutrals_whose_search_was_refined_in_PBE0-D3(BJ)_in_dft": ["MnF"]}, "checks_against_measurements": ["On 24 measured vertical ionisation energies of transition metals' compounds (d⁰ and d¹⁰ halides and oxides, metallocenes and two carbonyls), ωB97M-V is off by a mean of 0.22 eV (2.3%), which passes the limit of 5% that was set beforehand, as do its trends. It had no case like this one, so this counts as unchecked.", "On 23 measured adiabatic ionisation energies of transition metals' compounds (small oxides, carbonyls, Cp compounds and three monofluorides), ωB97M-V is off by a mean of 0.22 eV (2.9%), which passes the limit of 5% that was set beforehand, as do its trends. It had no case like this one, so this counts as unchecked.", "On 36 measured adiabatic electron affinities of transition metals' compounds (mostly oxides and carbonyls, with only two halides), ωB97M-V is off by a mean of 0.20 eV (9.8%), which passes the limit of 12% that was set beforehand, as do its trends. It had no case like this one, so this counts as unchecked.", "On 14 measured vertical detachment energies (two thirds of them of metal halides' closed-shell anions), ωB97M-V is off by a mean of 0.13 eV (2.7%), but that is too few to judge. It gave no value for 1 more. Its mean signed error is -2.0%, and its largest is 0.22 eV. Its differences between related molecules are 17% off, and 5 of the 5 that are clearly not zero have the right sign. The other methods' mean errors are PBE0-D3(BJ) 11.1% on 14, r²SCAN-D4 15.0% on 14, B2GP-PLYP-D3(BJ) 5.4% on 14, CCSD(T) 1.2% on 14.", "On 16 measured thresholds of dissociative ionisation (of halomethanes, three hydrides and three carbonyls), ωB97M-V is off by a mean of 0.25 eV (2.1%), which passes the limit of 3% that was set beforehand, as do its trends. It had no case like this one, so this counts as unchecked.", "Vertical affinities and the other thresholds have no check of their own."], "check_of_the_search": "120 of these molecules, of up to 25 atoms, were drawn at random and calculated again from other starts, with twice the search. Of 63 main-group ones, 59 kept their ionisation energies and adiabatic affinity within 0.05 eV (about 0.5% of an ionisation energy), and in 1 a value changed by over 0.2 eV or only one search found the ion. Of 57 with a transition metal, 54 kept their ionisation energies and adiabatic affinity within 0.05 eV (about 0.5% of an ionisation energy), and in none a value changed by over 0.2 eV or only one search found the ion.", "check_in_a_second_code": "Psi4 1.11 repeated ωB97M-V's single points for 56 small molecules drawn at random, from its own first guess and with no search for the electronic state. Of 99 adiabatic ionisation energies and affinities, 88 agree within 0.02 eV (about 0.2% of an ionisation energy, or 1% of an affinity), and 9 differ by over 0.1 eV. In 8 of those Psi4's total energies are the higher, as they would be if it stopped in a higher state. The median difference is 0.3 meV. ", "doubts": ["Some of these results are doubtful; see the notes after them."], "ionisation": {"vertical_ionisation_energy": {"eV": {"ωB97M-V": 10.65, "PBE0-D3(BJ)": 10.55, "r²SCAN-D4": 10.31, "B2GP-PLYP-D3(BJ)": 10.83, "CCSD(T)": 10.73}, "agreement": "They agree on its sign, and span 0.52 eV (5% of ωB97M-V's).", "of_which_eV": {"spin–orbit": 0.0}}, "adiabatic_ionisation_energy": {"eV": {"ωB97M-V": 10.39, "PBE0-D3(BJ)": 10.33, "r²SCAN-D4": 9.91, "B2GP-PLYP-D3(BJ)": 10.69, "CCSD(T)": 10.34}, "agreement": "They agree on its sign, and span 0.78 eV (8% of ωB97M-V's).", "of_which_eV": {"zero-point": 0.01, "spin–orbit": 0.0}}, "the_ion's_relaxation_from_the_neutral's_structure_in_ωB97M-V_eV": -0.27, "the_orbital_that_is_emptied_in_ωB97M-V": {"percent_on": {"O 2p": 82, "Mn 3d": 14}, "rms_radius_Å": 1.2, "without_that_electron_it_is_a": "quartet"}}, "attachment": {"vertical_electron_affinity": {"eV": {"ωB97M-V": 2.14, "PBE0-D3(BJ)": 2.11, "r²SCAN-D4": 2.2, "B2GP-PLYP-D3(BJ)": 2.41, "CCSD(T)": 2.33}, "agreement": "They agree on its sign, and span 0.30 eV (14% of ωB97M-V's).", "of_which_eV": {"spin–orbit": 0.0}}, "adiabatic_electron_affinity": {"eV": {"ωB97M-V": 2.26, "PBE0-D3(BJ)": 2.24, "r²SCAN-D4": 2.34, "B2GP-PLYP-D3(BJ)": 2.51, "CCSD(T)": 2.42}, "agreement": "They agree on its sign, and span 0.27 eV (12% of ωB97M-V's).", "of_which_eV": {"zero-point": -0.01, "spin–orbit": 0.0}}, "anion's_vertical_detachment_energy": {"eV": {"ωB97M-V": 2.43, "PBE0-D3(BJ)": 2.41, "r²SCAN-D4": 2.47, "B2GP-PLYP-D3(BJ)": 2.72, "CCSD(T)": 2.58}, "agreement": "They agree on its sign, and span 0.31 eV (13% of ωB97M-V's).", "of_which_eV": {"spin–orbit": 0.0}}, "the_ion's_relaxation_from_the_neutral's_structure_in_ωB97M-V_eV": -0.13, "the_extra_electron's_orbital_in_the_relaxed_anion_in_ωB97M-V": {"percent_on": {"O 2p": 82, "Mn 3d": 11, "beyond the free atoms' filled and partly filled shells": 7}, "rms_radius_Å": 1.3, "without_that_electron_it_is_a": "quintet"}}, "breaking": {"a_threshold_is": "The least energy that an electron has to bring, for two parts at rest in their lowest forms. An ion can appear later than that, since no barrier or rate of breaking is calculated, and attachment happens only at the molecule's resonances, which aren't calculated either. A negative threshold means that the step gives out energy. To break a bond into neutrals or an ion pair, an electron usually has to excite the molecule first, which can take several eV more than the energy given. Only the breaks that are listed were calculated, and another, such as one within a ligand or the loss of H2 or HX, may need less.", "breaks": [{"parts": [{"species": "MnF", "name": "manganese monofluoride", "spins": {"MnF": "septet", "MnF⁺": "sextet", "MnF⁻": "sextet"}, "in_ωB97M-V_eV": {"adiabatic ionisation energy": 7.92, "adiabatic electron affinity": 1.33}}, {"species": "O", "name": "oxygen atom", "spins": {"O": "triplet", "O⁺": "quartet", "O⁻": "doublet"}, "in_ωB97M-V_eV": {"adiabatic ionisation energy": 13.79, "adiabatic electron affinity": 1.47}}], "thresholds": [{"bond dissociation energy at 0 K": "MnOF → MnF + O", "eV": {"ωB97M-V": 4.03, "PBE0-D3(BJ)": 3.95, "r²SCAN-D4": 4.28, "B2GP-PLYP-D3(BJ)": 3.78, "CCSD(T)": 3.96}, "agreement": "They agree on its sign, and span 0.50 eV (12% of ωB97M-V's).", "of_which_eV": {"zero-point": -0.05, "spin–orbit": 0.0}}, {"dissociative ionisation": "e⁻ + MnOF → MnF⁺ + O + 2 e⁻", "eV": {"ωB97M-V": 11.96, "PBE0-D3(BJ)": 12.01, "r²SCAN-D4": 12.41, "B2GP-PLYP-D3(BJ)": 11.78, "CCSD(T)": 12.02}, "agreement": "They agree on its sign, and span 0.63 eV (5% of ωB97M-V's).", "of_which_eV": {"zero-point": -0.04, "spin–orbit": 0.0}, "dissociation_energy_of_MnOF⁺_into_these_in_ωB97M-V_eV": 1.57}, {"dissociative ionisation": "e⁻ + MnOF → MnF + O⁺ + 2 e⁻", "eV": {"ωB97M-V": 17.82, "PBE0-D3(BJ)": 17.78, "r²SCAN-D4": 17.97, "B2GP-PLYP-D3(BJ)": 17.43, "CCSD(T)": 17.46}, "agreement": "They agree on its sign, and span 0.54 eV (3% of ωB97M-V's).", "of_which_eV": {"zero-point": -0.05, "spin–orbit": 0.0}, "dissociation_energy_of_MnOF⁺_into_these_in_ωB97M-V_eV": 7.43}, {"dissociative attachment": "e⁻ + MnOF → MnF⁻ + O", "eV": {"ωB97M-V": 2.7, "PBE0-D3(BJ)": 2.93, "r²SCAN-D4": 3.34, "B2GP-PLYP-D3(BJ)": 2.62, "CCSD(T)": 2.75}, "agreement": "They agree on its sign, and span 0.72 eV (27% of ωB97M-V's).", "of_which_eV": {"zero-point": -0.06, "spin–orbit": 0.0}, "dissociation_energy_of_MnOF⁻_into_these_in_ωB97M-V_eV": 4.96}, {"dissociative attachment": "e⁻ + MnOF → MnF + O⁻", "eV": {"ωB97M-V": 2.56, "PBE0-D3(BJ)": 2.59, "r²SCAN-D4": 2.79, "B2GP-PLYP-D3(BJ)": 2.41, "CCSD(T)": 2.57}, "agreement": "They agree on its sign, and span 0.38 eV (15% of ωB97M-V's).", "of_which_eV": {"zero-point": -0.05, "spin–orbit": 0.0}, "dissociation_energy_of_MnOF⁻_into_these_in_ωB97M-V_eV": 4.83}, {"ion pair": "e⁻ + MnOF → MnF⁺ + O⁻ + e⁻", "eV": {"ωB97M-V": 10.49, "PBE0-D3(BJ)": 10.64, "r²SCAN-D4": 10.92, "B2GP-PLYP-D3(BJ)": 10.4, "CCSD(T)": 10.62}, "agreement": "They agree on its sign, and span 0.52 eV (5% of ωB97M-V's).", "of_which_eV": {"zero-point": -0.04, "spin–orbit": 0.0}}]}, {"parts": [{"species": "MnO", "name": "manganese monoxide", "spins": {"MnO": "sextet", "MnO⁺": "quintet", "MnO⁻": "quintet"}, "in_ωB97M-V_eV": {"adiabatic ionisation energy": 8.49, "adiabatic electron affinity": 1.48}}, {"species": "F", "name": "fluorine atom", "spins": {"F": "doublet", "F⁺": "triplet", "F⁻": "singlet"}, "in_ωB97M-V_eV": {"adiabatic ionisation energy": 17.43, "adiabatic electron affinity": 3.34}}], "thresholds": [{"bond dissociation energy at 0 K": "MnOF → MnO + F", "eV": {"ωB97M-V": 4.93, "PBE0-D3(BJ)": 4.72, "r²SCAN-D4": 4.63, "B2GP-PLYP-D3(BJ)": 5.07, "CCSD(T)": 4.88}, "agreement": "They agree on its sign, and span 0.44 eV (9% of ωB97M-V's).", "of_which_eV": {"zero-point": -0.03, "spin–orbit": 0.0}}, {"dissociative ionisation": "e⁻ + MnOF → MnO⁺ + F + 2 e⁻", "eV": {"ωB97M-V": 13.42, "PBE0-D3(BJ)": 13.35, "r²SCAN-D4": 13.59, "B2GP-PLYP-D3(BJ)": 13.39, "CCSD(T)": 13.54}, "agreement": "They agree on its sign, and span 0.24 eV (2% of ωB97M-V's).", "of_which_eV": {"zero-point": -0.05, "spin–orbit": 0.0}, "dissociation_energy_of_MnOF⁺_into_these_in_ωB97M-V_eV": 3.03}, {"dissociative ionisation": "e⁻ + MnOF → MnO + F⁺ + 2 e⁻", "eV": {"ωB97M-V": 22.36, "PBE0-D3(BJ)": 22.15, "r²SCAN-D4": 22.15, "B2GP-PLYP-D3(BJ)": 22.43, "CCSD(T)": 22.2}, "agreement": "They agree on its sign, and span 0.28 eV (1% of ωB97M-V's).", "of_which_eV": {"zero-point": -0.03, "spin–orbit": 0.0}, "dissociation_energy_of_MnOF⁺_into_these_in_ωB97M-V_eV": 11.98}, {"dissociative attachment": "e⁻ + MnOF → MnO⁻ + F", "eV": {"ωB97M-V": 3.45, "PBE0-D3(BJ)": 3.55, "r²SCAN-D4": 3.54, "B2GP-PLYP-D3(BJ)": 3.51, "CCSD(T)": 3.51}, "agreement": "They agree on its sign, and span 0.10 eV (3% of ωB97M-V's).", "of_which_eV": {"zero-point": -0.04, "spin–orbit": 0.0}, "dissociation_energy_of_MnOF⁻_into_these_in_ωB97M-V_eV": 5.72}, {"dissociative attachment": "e⁻ + MnOF → MnO + F⁻", "eV": {"ωB97M-V": 1.6, "PBE0-D3(BJ)": 1.5, "r²SCAN-D4": 1.34, "B2GP-PLYP-D3(BJ)": 1.71, "CCSD(T)": 1.53}, "agreement": "They agree on its sign, and span 0.37 eV (23% of ωB97M-V's).", "of_which_eV": {"zero-point": -0.03, "spin–orbit": 0.0}, "dissociation_energy_of_MnOF⁻_into_these_in_ωB97M-V_eV": 3.86}, {"ion pair": "e⁻ + MnOF → MnO⁺ + F⁻ + e⁻", "eV": {"ωB97M-V": 10.09, "PBE0-D3(BJ)": 10.13, "r²SCAN-D4": 10.3, "B2GP-PLYP-D3(BJ)": 10.04, "CCSD(T)": 10.19}, "agreement": "They agree on its sign, and span 0.26 eV (3% of ωB97M-V's).", "of_which_eV": {"zero-point": -0.05, "spin–orbit": 0.0}}]}], "notes": ["In ωB97M-V the lowest dissociative ionisation here is e⁻ + MnOF → MnF⁺ + O + 2 e⁻, at 11.96 eV. It's the lowest in the other methods too.", "In ωB97M-V the lowest dissociative attachment here is e⁻ + MnOF → MnO + F⁻, at 1.60 eV. It's the lowest in the other methods too."]}, "structures": [{"species": "MnOF", "spin": "quintet", "⟨S²⟩_in_ωB97M-V": 6.76, "spins_relaxed": ["singlet", "triplet", "quintet"], "starts_relaxed": {"by the learned potential": 26, "by DFT": 15}, "in_ωB97X-D3(BJ)": {"parts": [{"part": "Mn", "count": 1, "Hirshfeld_charge_e": 0.66, "Hirshfeld_spin": 4.59}, {"part": "O", "count": 1, "distances_Å": {"Mn–O": 1.771}, "Hirshfeld_charge_e": -0.32, "Hirshfeld_spin": -0.7}, {"part": "F", "count": 1, "distances_Å": {"Mn–F": 1.801}, "Hirshfeld_charge_e": -0.34, "Hirshfeld_spin": 0.1}], "angles_degrees": {"F–Mn–O": [180]}, "zero_point_energy_eV": 0.089, "harmonic_wavenumbers_cm⁻¹": "79 128 537 697", "atoms_Å": "Mn 0.000 0.000 0.000; O -0.818 0.988 1.221; F 0.833 -1.009 -1.239"}}, {"species": "MnOF⁺", "spin": "quartet", "⟨S²⟩_in_ωB97M-V": 4.52, "spins_relaxed": ["doublet", "quartet", "sextet"], "starts_relaxed": {"by the learned potential": 54, "by DFT": 17}, "in_ωB97X-D3(BJ)": {"parts": [{"part": "Mn", "count": 1, "Hirshfeld_charge_e": 1.11, "Hirshfeld_spin": 3.72}, {"part": "O", "count": 1, "distances_Å": {"Mn–O": 1.64}, "Hirshfeld_charge_e": 0.02, "Hirshfeld_spin": -0.86}, {"part": "F", "count": 1, "distances_Å": {"Mn–F": 1.685}, "Hirshfeld_charge_e": -0.13, "Hirshfeld_spin": 0.14}], "angles_degrees": {"F–Mn–O": [115]}, "zero_point_energy_eV": 0.099, "harmonic_wavenumbers_cm⁻¹": "184 602 814", "atoms_Å": "Mn 0.000 0.000 0.000; O 0.128 1.021 1.277; F 1.465 -0.575 -0.601"}}, {"species": "MnOF⁻", "spin": "sextet", "⟨S²⟩_in_ωB97M-V": 8.77, "spins_relaxed": ["doublet", "quartet", "sextet"], "starts_relaxed": {"by the learned potential": 40, "by DFT": 10}, "in_ωB97X-D3(BJ)": {"parts": [{"part": "Mn", "count": 1, "Hirshfeld_charge_e": 0.16, "Hirshfeld_spin": 4.71}, {"part": "O", "count": 1, "distances_Å": {"Mn–O": 1.706}, "Hirshfeld_charge_e": -0.7, "Hirshfeld_spin": 0.2}, {"part": "F", "count": 1, "distances_Å": {"Mn–F": 1.916}, "Hirshfeld_charge_e": -0.46, "Hirshfeld_spin": 0.08}], "angles_degrees": {"F–Mn–O": [180]}, "zero_point_energy_eV": 0.096, "harmonic_wavenumbers_cm⁻¹": "117 121 493 814", "atoms_Å": "Mn 0.000 0.000 0.000; O 0.328 1.350 -0.990; F -0.370 -1.516 1.112"}}], "notes_on_the_results": {"doubts": ["ωB97M-V is 0.35 eV from CCSD(T) for e⁻ + MnOF → MnF + O⁺ + 2 e⁻, so the main value is unsure.", "In ωB97M-V, MnOF is a mixture of spins (⟨S²⟩ is 6.76, against 6.00 for a pure quintet), and no energy is corrected for that.", "In ωB97M-V, MnOF⁺ is a mixture of spins (⟨S²⟩ is 4.52, against 3.75 for a pure quartet), and no energy is corrected for that.", "In ωB97M-V, MnO⁺ is a mixture of spins (⟨S²⟩ is 6.81, against 6.00 for a pure quintet), and no energy is corrected for that.", "In the reference determinant of CCSD(T), MnO⁻ is a mixture of spins (⟨S²⟩ is 6.64, against 6.00 for a pure quintet), which makes CCSD(T) and B2GP-PLYP-D3(BJ) less sure.", "In ωB97M-V, MnOF⁺ at the neutral's structure is a mixture of spins (⟨S²⟩ is 5.14, against 3.75 for a pure quartet), and no energy is corrected for that.", "In ωB97M-V, MnOF at the anion's structure is a mixture of spins (⟨S²⟩ is 6.68, against 6.00 for a pure quintet), and no energy is corrected for that."]}, "run_times": ["search over shapes, conformers and spins, with the learned potential OrbMol-v2, 2 runs (2 to 3 atoms): 12 to 13 s each on 4 vCPUs (AMD EPYC).", "ωB97X-D3(BJ) relaxations of a neutral species, with its vibrations, and its single points in four functionals and with spin–orbit coupling, and its ions at that structure, its Hartree–Fock orbitals and its dipole in small fields, in PySCF, 5 runs (1 to 3 atoms): 14 to 485 s each on 4 vCPUs (AMD EPYC).", "CCSD(T) in a quadruple-zeta basis, in PySCF, 12 runs (2 to 3 atoms): 31 to 181 s each on 8 vCPUs (AMD EPYC).", "search over the ions' shapes, conformers and spins, with the learned potential OrbMol-v2 (3 atoms): 22 s on 4 vCPUs (AMD EPYC).", "ωB97X-D3(BJ) relaxations of a cation, with its vibrations, and its single points in four functionals and with spin–orbit coupling, in PySCF, 5 runs (1 to 3 atoms): 7 to 327 s each on 4 vCPUs (AMD EPYC).", "ωB97X-D3(BJ) relaxations of an anion, with its vibrations, and its single points in four functionals and with spin–orbit coupling, in PySCF, 5 runs (1 to 3 atoms): 10 to 184 s each on 4 vCPUs (AMD EPYC).", "CCSD(T) in a quadruple-zeta basis, in PySCF, 6 runs (1 atoms): 5 to 10 s each on 4 vCPUs (AMD EPYC)."]}